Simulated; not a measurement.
{"subject": "Diffusion of the O interstitial, at charge 0, along the Σ5 (310)[001] symmetric tilt boundary of MgO (rock salt)", "series": ["Interstitials diffusing along the Σ5 (310)[001] symmetric tilt boundary of MgO (rock salt), in which the moving element or its charge changes", "Diffusion of the O interstitial, at charge 0, along grain boundaries of MgO (rock salt), in which the boundary changes"], "method": "Plane-wave PAW r²SCAN, at a cutoff of 540 eV, with no spin–orbit coupling, zero-point energy, tunnelling or entropy. The periodic cell has 392 sites and one defect, 10.7 Å from its images. Its size is fixed, as are the atoms at its second boundary, 17.8 Å away. The perfect crystal's cell has 128 sites, and meshes that are about as dense. A learned potential proposed the defect's forms and the hops between them, some of several atoms at once, within about 4.5 Å of the boundary. An optimiser of ours then relaxed on r²SCAN's forces the forms that might be lowest, and the forms and saddles of the lowest routes, aiming at 0.03 eV/Å, on 2 k-points and with a Gaussian smearing of 0.01 eV. Those runs had no spin. Hops in which atoms pass from site to site in a ring round the cell were left out. Each relaxed hop was traced from end to end, in steps that move no atom by more than about 0.7 Å, so a short one may have no points but its ends and its top. No frequencies were calculated. Each energy is a single point on 2 k-points, with a search for lower electronic states, extrapolated from a smearing of 0.01 eV. In the hybrids that search is the program's lighter one. The other methods are such single points on r²SCAN's deciding structures, on 2 k-points, scaled to their own volume of MgO: HSE06 (510 eV, lengths × 0.9995), DD-PBE0 (510 eV, lengths × 0.9958) and PBEsol (510 eV, lengths × 1.0027). Lengths, charges and moments are r²SCAN's. DD-PBE0 is a dielectric-dependent hybrid, whose share of exact exchange, 0.333, is one over r²SCAN's electronic permittivity of the host. Levels are means over the k-points, counted from the perfect crystal's valence edge. One with little share near the defect is the host's. A route is a chain of hops that carries the defect on without end, at least partly along the named direction, and its migration barrier is its highest point over that defect's lowest form. Of the host's atoms only O was sent from site to site, so forms and routes with antisites weren't sought, though any that turned up count. They could raise or lower the barrier. The clean boundary has the crystal's composition, and a strongly bound defect may mean that a real one doesn't. Each migration barrier counts from the lowest state in its own cell, so where the boundary binds the mover it can have a higher one than the crystal and still carry more.", "known_errors": "In random cases with a gap, a second search, twice as hard and on another potential, changed the easiest direction's value by 0.14 eV on average (10% of the mean value), and by over 0.1 eV in 2 of 12, and the other direction's by 0.05 eV on average (3% of the mean value), and by over 0.1 eV in 1 of 10. In tests, mostly of metals' grain boundaries, a new search in a cell of about twice the area changed the easiest direction's value by 0.15 eV on average (8% of the mean value), and by over 0.1 eV in 7 of 12, and the other direction's by 0.13 eV on average (6% of the mean value), and by over 0.1 eV in 3 of 11. One ordered boundary or interface at 0 K isn't a real one, which is more disordered and has many routes.", "lab_check": "This sort missed its lab check, of migration barriers in oxides. The mean error of r²SCAN was 2.69 eV for 6 measured activation energies, none in HfO₂ (75% of their size, with all of ours too low). Differences between movers in one oxide were off by 2.33 eV, or 166% of their measured size. A measured one can include the cost of forming the defect, which a migration barrier doesn't.", "clean_boundary": {"method": "r²SCAN", "crystal": "rock salt", "sigma": 5, "disorientation_deg": 36.87, "energy_J_m2": 1.704, "excess_volume_A": 1.29, "work_of_separation_J_m2": 1.51, "roomiest_hole_radius_A": 2.68, "roomiest_hole_radius_in_the_bulk_A": 1.82, "repeat_in_coincidence_cells": 1, "found_by": "A search of 465 trials on interatomic potentials, ranked by the learned PET-MAD, varied the grains' slide, the boundary's number of atoms and its repeat, at the crystal's composition. r²SCAN relaxed the lowest candidates, and this is the lowest of those that ended soundly, or the simplest that ties with it."}, "gap_of_the_perfect_crystal_eV": {"r²SCAN": 5.69, "HSE06": 6.56, "DD-PBE0": 8.27, "PBEsol": 4.62}, "in_the_perfect_crystal": [{"defect": "the O interstitial", "searched": {"PET-MAD": {"starts": 64, "forms": 2, "paths": 73}, "r²SCAN": {"forms": 1, "paths": 2, "further_tops_looked_at": 2}}, "forms": [{"form": "A", "O_atom_farthest_off_a_site": {"neighbours_A": {"O": [1.42]}, "next_atom_beyond_those_A": 1.92, "Voronoi_volume_A3": 8.0, "from_the_nearest_O_site_A": 0.71, "Bader_charge_e": -0.91}, "levels": {"r²SCAN": {"highest_filled": {"eV": 0.44, "share_near_the_defect": 0.74}, "lowest_empty": {"eV": 6.39, "share_near_the_defect": 0.24}}, "HSE06": {"highest_filled": {"eV": 0.29, "share_near_the_defect": 0.7}, "lowest_empty": {"eV": 7.31, "share_near_the_defect": 0.14}}}, "over_the_lowest_form_eV": {"r²SCAN": 0.0}}], "main_hops": [{"hop": 1, "between_forms": ["A", "A"], "atoms_that_move_A": [["O", 1.99]], "O_at_the_top": {"neighbours_A": {"O": [1.8, 1.81], "Mg": [1.82, 1.82]}, "next_atom_beyond_those_A": 2.51, "Voronoi_volume_A3": 7.5, "Bader_charge_e": -0.85}, "levels": {"r²SCAN": {"highest_filled": {"eV": 0.25, "share_near_the_defect": 0.87}, "lowest_empty": {"eV": 4.03, "share_near_the_defect": 0.96}}, "HSE06": {"highest_filled": {"eV": 0.16, "share_near_the_defect": 0.71}, "lowest_empty": {"eV": 5.33, "share_near_the_defect": 0.96}}}, "top_over_its_two_ends_eV": {"r²SCAN": [1.18, 1.18]}, "top_over_the_lowest_form_eV": {"r²SCAN": 1.18}}], "lowest_route_in_any_direction": {"hops_in_a_repeat": 1, "repeat_A": 2.97, "highest_hop": 1, "migration_barrier_eV": {"r²SCAN": 1.18, "HSE06": 1.54, "DD-PBE0": 1.71, "PBEsol": 1.03}}}], "at_the_boundary": [{"defect": "the O interstitial", "searched": {"PET-MAD": {"starts": 288, "forms": 58, "paths": 932}, "r²SCAN": {"forms": 9, "paths": 1, "further_tops_looked_at": 14}}, "forms": [{"form": "A", "O_atom_farthest_off_a_site": {"height_A": 0.62, "neighbours_A": {"O": [1.52]}, "next_atom_beyond_those_A": 2.12, "Voronoi_volume_A3": 15.4, "from_the_nearest_O_site_A": 1.4, "Bader_charge_e": -0.81}, "host_atoms_well_off_their_sites": 1, "levels": {"r²SCAN": {"highest_filled": {"eV": 0.02, "share_near_the_defect": 0.11}, "lowest_empty": {"eV": 4.23, "share_near_the_defect": 0.69}}, "HSE06": {"highest_filled": {"eV": 0.01, "share_near_the_defect": 0.08}, "lowest_empty": {"eV": 5.39, "share_near_the_defect": 0.16}}}, "over_the_lowest_form_eV": {"r²SCAN": 0.0}}, {"form": "B", "O_atom_farthest_off_a_site": {"height_A": 0.91, "neighbours_A": {"O": [1.52]}, "next_atom_beyond_those_A": 2.07, "Voronoi_volume_A3": 16.8, "from_the_nearest_O_site_A": 1.45, "Bader_charge_e": -0.79}, "host_atoms_well_off_their_sites": 1, "levels": {"r²SCAN": {"highest_filled": {"eV": 0.35, "share_near_the_defect": 0.87}, "lowest_empty": {"eV": 4.41, "share_near_the_defect": 0.32}}}, "over_the_lowest_form_eV": {"r²SCAN": 0.23}}, {"form": "C", "O_atom_farthest_off_a_site": {"height_A": 0.3, "neighbours_A": {"O": [1.52]}, "next_atom_beyond_those_A": 2.01, "Voronoi_volume_A3": 16.0, "from_the_nearest_O_site_A": 1.53, "Bader_charge_e": -0.78}, "host_atoms_well_off_their_sites": 1, "levels": {"r²SCAN": {"highest_filled": {"eV": 0.52, "share_near_the_defect": 0.86}, "lowest_empty": {"eV": 4.3, "share_near_the_defect": 0.59}}}, "over_the_lowest_form_eV": {"r²SCAN": 0.62}}], "main_hops": [], "lowest_route_along_[001]": "None was finished.", "lowest_route_along_[1-30]": "None was finished."}], "no_result": "These searches give no migration barrier along the boundary.", "run_times": ["search for forms and paths on the learned potential PET-MAD (393 atoms): 34,425 s on 16 vCPUs (AMD EPYC).", "r²SCAN relaxations of forms, paths and saddles in the DFT code, 30 runs (393 atoms): 364 to 18,239 s each on 16 vCPUs (AMD EPYC, AMD EPYC 9755, Intel Xeon, Intel Xeon 6975P-C, Intel Xeon Platinum 8488C).", "search for forms and paths on the learned potential PET-MAD, 12 runs (129 to 393 atoms): 3 to 17,758 s each on 8 vCPUs (AMD EPYC, AMD EPYC 9755, Intel Xeon).", "r²SCAN single point, with a search for lower electronic states, in the DFT code, 3 runs (393 atoms): 24 s each on one H100.", "HSE06 stresses of the perfect crystal, for its lattice, in the DFT code (2 atoms): 10 s on 16 vCPUs (Intel Xeon).", "HSE06 single point, with a search for lower electronic states, in the DFT code (393 atoms): 91 s on one H100.", "r²SCAN electronic permittivity of the perfect crystal (2 atoms): 8 s on 16 vCPUs (Intel Xeon).", "DD-PBE0 stresses of the perfect crystal, for its lattice, in the DFT code (2 atoms): 11 s on 16 vCPUs (AMD EPYC).", "DD-PBE0 single point, with a search for lower electronic states, in the DFT code (393 atoms): 126 s on one H100.", "PBEsol stresses of the perfect crystal, for its lattice, in the DFT code (2 atoms): 7 s on 16 vCPUs (Intel Xeon).", "PBEsol single point, with a search for lower electronic states, in the DFT code (393 atoms): 19 s on one H100.", "r²SCAN single point, with a search for lower electronic states, in the DFT code (392 atoms): 20 s on one H200.", "HSE06 single point, with a search for lower electronic states, in the DFT code, 4 runs (128 to 392 atoms): 18 to 90 s each on one H200.", "DD-PBE0 single point, with a search for lower electronic states, in the DFT code, 4 runs (128 to 392 atoms): 20 to 123 s each on one H200.", "PBEsol single point, with a search for lower electronic states, in the DFT code (392 atoms): 17 s on one H200.", "r²SCAN band edges of the perfect crystal (2 atoms): 8 s on 16 vCPUs (Intel Xeon).", "HSE06 band edges of the perfect crystal (2 atoms): 7 s on 16 vCPUs (Intel Xeon).", "DD-PBE0 band edges of the perfect crystal (2 atoms): 8 s on 16 vCPUs (AMD EPYC).", "PBEsol band edges of the perfect crystal (2 atoms): 5 s on 16 vCPUs (Intel Xeon).", "r²SCAN relaxations of forms, paths and saddles in the DFT code, 4 runs (129 atoms): 239 to 424 s each on 8 vCPUs (AMD EPYC).", "r²SCAN single point, with a search for lower electronic states, in the DFT code, 3 runs (128 to 129 atoms): 222 to 308 s each on 8 vCPUs (AMD EPYC).", "PBEsol single point, with a search for lower electronic states, in the DFT code, 3 runs (128 to 129 atoms): 141 to 144 s each on 8 vCPUs (AMD EPYC, Intel Xeon)."]}